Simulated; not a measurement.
{"formula": "LiScTiO4", "space_group": "Imma", "property": "electric field gradients and quadrupole couplings", "method": {"name": "r²SCAN", "program": "dft", "known_error": "In our tests on 74 crystals, 83 quadrupole couplings of various elements lay typically 10% from the measured ones, and within 25% four times in five, though small ones can be far off."}, "notes": ["The gradients are for atoms at rest. Vzz is the tensor's principal value of largest size. A coupling is the size of eQVzz/h, for the isotope's tabulated quadrupole moment Q (Stone, IAEA, INDC(NDS)-0833, 2021). A site's number counts its element's sites in the structure's order.", "The remaining notes are on the crystal's structure and ground state.", "The gap in r²SCAN is typically 20 to 30% too narrow, by our tests."], "structure": {"cell": {"a": 5.932, "b": 6.206, "c": 8.589}, "sites": [["Li", "4e", 0, 0.25, 0.613], ["Sc", "4a", 0, 0, 0], ["Ti", "4c", 0.25, 0.25, 0.25], ["O", "8h", 0, 0.0366, 0.2445], ["O", "8i", 0.2336, 0.25, 0.0232]], "relaxed_in": "r²SCAN", "starting_structure": "a calculated one from the Alexandria database"}, "values": {"sites": {"Li": {"Vzz_1e21_V_per_m2": 0.057, "asymmetry": 0.77, "isotope": "7Li", "quadrupole_coupling_size_MHz": 0.055, "highest_NQR_line_MHz": 0.03}, "Sc": {"Vzz_1e21_V_per_m2": -3.48, "asymmetry": 0.57, "Vzz_axis": "at 46° to its shortest bond (to O)", "isotope": "45Sc", "quadrupole_coupling_size_MHz": 18.5, "highest_NQR_line_MHz": 3.84}, "Ti": {"Vzz_1e21_V_per_m2": -3.13, "asymmetry": 0.71, "isotope": "49Ti", "quadrupole_coupling_size_MHz": 18.7, "highest_NQR_line_MHz": 3.78}, "O1": {"Vzz_1e21_V_per_m2": -1.88, "asymmetry": 0.11, "isotope": "17O", "quadrupole_coupling_size_MHz": 1.17, "highest_NQR_line_MHz": 0.349}, "O2": {"Vzz_1e21_V_per_m2": 1.22, "asymmetry": 0.74, "isotope": "17O", "quadrupole_coupling_size_MHz": 0.757, "highest_NQR_line_MHz": 0.209}}}, "ground_state": {"method": "r²SCAN", "program": "dft", "energy_above_hull_meV_per_atom": 46, "magnetic_order": "none"}, "run_times": {"this_property": ["r²SCAN single point with electric field gradients (14 atoms, 288 k-points): 19 s on 4 vCPUs (Intel Xeon)."]}}